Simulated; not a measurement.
{"formula": "Mo3Se4S2", "space_group": "P3m1", "property": "point defect", "of": {"defect": "Se vacancy", "site": ["Se", "1b", "1/3", "2/3", 0.084]}, "method": {"name": "HSE06 supercell at one k-point, with the atoms held where r²SCAN+rVV10 left them after a search in PBEsol, and corrected for its size", "program": "VASP 6.6.1, with our DFT code for the band gap and the permittivities, and pydefect 0.10.1 for the correction", "known_error": "Seven anion vacancies' levels were 0.5 eV from measured ones on average."}, "notes": ["VASP then ran HSE06 on one of the defect's structures and on the perfect cell, with the atoms held. Those are the states that were stable in r²SCAN or might become so, and the hybrid hasn't tested any other charge. The valence-band top is the perfect cell's highest level, moved by r²SCAN's step from its k-point to the true top, and the gap of 0.9 eV is HSE06's by our DFT code."], "caution": "Some of these results are doubtful; see the notes after them.", "structure": {"cell": {"a": 3.258, "c": 19.924}, "sites": [["Mo", "1a", 0, 0, 0], ["Mo", "1a", 0, 0, 0.3496], ["Mo", "1b", "1/3", "2/3", 0.6691], ["Se", "1a", 0, 0, 0.5852], ["Se", "1a", 0, 0, 0.7532], ["Se", "1b", "1/3", "2/3", 0.084], ["Se", "1b", "1/3", "2/3", 0.916], ["S", "1b", "1/3", "2/3", 0.2729], ["S", "1b", "1/3", "2/3", 0.4265]], "relaxed_in": "r²SCAN+rVV10", "starting_structure": "a calculated one from the Alexandria database"}, "values": {"host_band_gap_eV": 0.86, "stable_charges": [0], "further_charges_may_be_stable": true, "transition_levels": []}, "ground_state": {"method": "r²SCAN+rVV10", "program": "our DFT code", "energy_above_hull_meV_per_atom": 20, "magnetic_order": "none"}, "notes_on_the_results": {"notes": ["Charges from +2 to 0 were calculated, in a supercell of 81 atoms whose images lie 9.8 Å apart. There, at one mean-value k-point, away from Γ, VASP relaxed seven defect structures with PBEsol, and then, with r²SCAN+rVV10, the best at each charge that the defect held. A relaxation stops, often at its first step in the second functional, once it is predicted to gain under 4 meV more in the first or 8 meV in the second, and that gain is counted. One that runs out of steps may have up to 50 meV left. The size correction (after Kumagai and Oba) uses a static permittivity taken as 5.6 to 15.5 by axis. In our DFT code's perturbation theory with r²SCAN a polar vibration is too near zero in frequency to fix the permittivity, and that vibration is taken as real and very soft. Of three sites it is on the one that is lowest at a charge of +2, by 0.18 and 0.20 eV in PBEsol. Its other charges were started only there, and on another site its levels may differ. Of the four sites that Se has, only three were calculated.", "The defect is neutral at every Fermi level, with no level found in the gap. No positive state was found to be stable in the gap. No negative state was found to be stable in the gap.", "Counting from the valence-band top, the study from r²SCAN+rVV10's energies, in the same gap, has no level in the gap.", "At a charge of 0, its 3 nearest Mo (at first 2.52 Å away) move about 0.05 Å inwards.", "No run was made at a negative charge, since the search stops where PBEsol shows no level of the defect's own for more electrons, so such a state isn't ruled out.", "The remaining notes are on the crystal's structure and ground state.", "The crystal lies 20 meV per atom above another structure of this formula, one from our own calculations in space group Cmcm.", "At its size, the gap in r²SCAN+rVV10 is typically 20 to 40% too narrow, by our tests, and can be under half the real one."]}, "run_times": {"this_property": ["Our DFT code, r²SCAN single point, 2 runs (9 atoms): 12 s (98 k-points) and 15 s (288 k-points) on 4 vCPUs (AMD EPYC).", "Our DFT code, r²SCAN single point with band energies, 3 runs (9 atoms, 144 k-points): from 11 s (bands at 9 k-points) to 27 s (bands at 105 k-points) on 4 vCPUs (AMD EPYC), summing to 55 s.", "Our DFT code, HSE06 single point with band energies (9 atoms, 144 k-points, bands at 2 k-points): 2.6 min on 16 vCPUs (Intel Xeon).", "Our DFT code, HSE06 single point (9 atoms, 144 k-points): 35 s on 16 vCPUs (AMD EPYC).", "Our DFT code, r²SCAN single point with band energies (9 atoms, 144 k-points, bands at 4 k-points): 8 s on 4 vCPUs (Intel Xeon).", "Our DFT code, r²SCAN DFPT Γ-point phonons, permittivity and Born charges with their ground state (9 atoms, 288 k-points, further k-points of its own for the field's response): 38 s on 16 vCPUs (AMD EPYC).", "pydefect, finite-size charge corrections, 5 runs: 2 s each on 4 vCPUs, summing to 10 s.", "Its runs, timed or not, include those on the perfect crystal, and the semilocal search for the defect's structures."]}}